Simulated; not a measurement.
{"formula": "AsCl3", "space_group": "P2_12_12_1", "property": "spin–orbit splittings at the band edges", "method": {"name": "r²SCAN with spin–orbit coupling", "program": "dft", "known_error": "In our tests on 11 semiconductors with no atom heavier than tellurium, r²SCAN's split-off energies were typically 5% under the measured ones (in Carrier and Wei, arXiv:cond-mat/0403409), while its gaps are usually too narrow, and its spin splittings have had only one test against measurement (Sakano et al., arXiv:1205.3005)."}, "notes": ["The bands, and so the gap, were made self-consistent with spin–orbit coupling, with no atom moved.", "Coordinates of k are in the reciprocal axes of the conventional cell.", "The remaining notes are on the crystal's structure and ground state.", "In a crystal of molecules, the gap in r²SCAN+rVV10 was typically 35 to 45% narrower than by G₀W₀ in our tests."], "structure": {"cell": {"a": 4.123, "b": 9.389, "c": 11.315}, "sites": [["As", "4a", 0.0019, 0.1972, 0.2876], ["Cl", "4a", 0.2286, 0.7973, 0.6206], ["Cl", "4a", 0.2341, 0.6343, 0.8828], ["Cl", "4a", 0.2459, 0.9851, 0.8667]], "relaxed_in": "r²SCAN+rVV10", "starting_structure": "a measured one from the Crystallography Open Database"}, "values": {"r²SCAN_gap_without_the_coupling_eV": 4.13, "r²SCAN_gap_with_the_coupling_eV": 4.11, "valence_top_at": "near k = (0.4, 0.37, 0)", "conduction_bottom_at": "near k = (0, 0, 0.42)", "valence_spin_splitting_meV": 3, "conduction_spin_splitting_meV": 12}, "ground_state": {"method": "r²SCAN+rVV10", "program": "dft", "energy_above_hull_meV_per_atom": 0, "magnetic_order": "none"}, "notes_on_the_results": {"notes": ["Without the coupling, neither edge is a threefold level that lies clear of the other bands, so no split-off energy is given.", "Spins at the valence edge: the band's two branches lie 2.8 meV apart. The edge lies 0.179 Å⁻¹ from the zone-boundary point k = (0.5, 0.5, 0), where time reversal makes them meet, and 28 meV higher than the band there. That is more than the splitting, so the edge has been moved by something else, and no linear coefficient describes it.", "Spins at the conduction edge: the band's two branches lie 12 meV apart. The edge lies 0.046 Å⁻¹ from the zone-boundary point k = (0, 0, 0.5), where time reversal makes them meet, and 8.0 meV lower than the band there. The mean of the two branches is lower at the edge too, and without the coupling the edge already lies 0.07 Å⁻¹ from that point. So it has been moved by something besides the splitting, and no linear coefficient describes it. Close to that point the band's branches part by 2αk, with α of 0.26 eV Å along [0 0 1] and next to nothing across it, which doesn't count as the edge's.", "The remaining notes are on the crystal's structure and ground state.", "Its volume ends 5% smaller than in the measured structure from which it began. The calculation leaves out thermal and zero-point expansion."]}, "run_times": {"this_property": ["r²SCAN single point, 2 runs (16 atoms): 12 s (24 k-points) and 27 s (84 k-points) on 4 vCPUs (AMD EPYC).", "r²SCAN single point with band energies, 2 runs (16 atoms, 24 k-points): 10 s (bands at 29 k-points) and 19 s (bands at 63 k-points) on 16 vCPUs (AMD EPYC).", "r²SCAN single point with band energies (16 atoms, 24 k-points, bands at 7 k-points): 17 s on 4 vCPUs (AMD EPYC).", "r²SCAN+SOC single point with band energies (16 atoms, 24 k-points, with a search for the band edges over many further k-points): 82 s on 16 vCPUs (AMD EPYC).", "Together these used 33 vCPU-minutes."]}}